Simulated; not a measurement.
{"formula": "Sr3CoTaO7", "space_group": "Aea2", "property": "effective masses", "method": {"name": "r²SCAN+U without spin–orbit coupling or phonons, as the bare bands' conductivity masses, averaged over each edge's carriers at 300 K", "program": "The DFT code and BoltzTraP2 26.3.1", "known_error": "We have no test on magnets, whose masses depend strongly on the functional and the U."}, "notes": ["A carrier's mass is the harmonic mean over directions.", "The distance to the next band is the least at one k-point, among the states within 0.1 eV of the edge.", "Spin–orbit coupling on its heavy atoms can change the masses markedly.", "The moments are held in their order, which a real crystal may have lost at 300 K. Another order, even of nearly the same energy, can halve or double a heavy mass.", "Values are capped at 50 mₑ. A heavier mass is only rough, and the interpolation's noise can make it far too light.", "These masses can depend strongly on the U, and with the same U two codes differed by a quarter in one of our tests. Real carriers in such a crystal may hop as small polarons, which are left out.", "Coordinates of k are in the reciprocal axes of the conventional cell.", "The remaining notes are on the crystal's structure and ground state.", "In our tests on oxides, the gap in r²SCAN with a U missed measured ones by 0.5 eV on average, and was about as often too wide as too narrow.", "r²SCAN+U can choose the wrong magnetic order, or give one to a crystal that really has none."], "caution": "Some of these results are doubtful; see the notes after them.", "values": {"electron_mass_mₑ": 0.58, "electron_masses_by_direction_mₑ": {"along a": 0.38, "along b": 0.39, "along c": "over 50"}, "electron_density_of_states_mass_mₑ": 1.3, "effective_density_of_conduction_states_at_300_K_per_cm3": 3.8e+19, "conduction_bottom_at": "Γ", "distance_to_the_next_conduction_band_of_its_spin_eV": 0.1, "hole_mass_mₑ": 0.94, "hole_masses_by_direction_mₑ": {"along a": 0.62, "along b": 0.63, "along c": "over 50"}, "hole_density_of_states_mass_mₑ": 2.7, "effective_density_of_valence_states_at_300_K_per_cm3": 1.1e+20, "valence_top_at": "zone-boundary point k = (0.5, 0, 1)", "distance_to_the_next_valence_band_of_its_spin_eV": 0.68}, "structure": {"cell": {"a": 5.49, "b": 5.489, "c": 21.508}, "sites": [["Sr", "4a", 0, 0, 0], ["Sr", "4a", 0, 0, 0.1639], ["Sr", "4a", 0, 0, 0.3747], ["Co", "4a", 0, 0, 0.5764], ["Ta", "4a", 0, 0, 0.7766], ["O", "4a", 0, 0, 0.4832], ["O", "4a", 0, 0, 0.6884], ["O", "4a", 0, 0, 0.8723], ["O", "8b", 0.1975, 0.1976, 0.2797], ["O", "8b", 0.2379, 0.2398, 0.5849]], "relaxed_in": "r²SCAN+U (U = 2.3 eV on Co)", "starting_structure": "a calculated one from the Materials Project"}, "ground_state": {"method": "r²SCAN+U", "program": "dft", "energy_above_hull_meV_per_atom": 26, "magnetic_order": "antiferromagnetic", "kind_of_order_is_decided_in_this_method": false}, "notes_on_the_results": {"notes": ["Electrons, whose edge lies at Γ: 0.38 mₑ along a, 0.39 along b and over 1700 along c, with a harmonic mean of 0.58. Their density-of-states mass, with all bands and valleys, is 1.31 mₑ. At the edge's own wavevector, the next band of its spin lies 0.20 eV higher. Among the states within 0.1 eV of the edge, that vertical distance falls to about 0.10 eV.", "Holes, whose edge lies at the zone-boundary point k = (0.5, 0, 1): 0.62 mₑ along a, 0.63 along b and 300 along c, with a harmonic mean of 0.94. Their density-of-states mass, with all bands and valleys, is 2.67 mₑ. At the edge's own wavevector, the next band of its spin lies 0.77 eV lower. Among the states within 0.1 eV of the edge, that vertical distance falls to about 0.68 eV.", "HSE06 puts the valence top at zone-boundary point k = (0, 0.5, 0.5), so the holes' masses may differ from these.", "The gap of these bands, 1.46 eV, is well under HSE06's, 2.47, but HSE06 can overstate the gaps of such compounds, so either may be the nearer.", "The remaining notes are on the crystal's structure and ground state.", "The crystal's relaxation began in space group C2 with 24 atoms in the primitive cell, and ended within 0.03 Å of the higher symmetry of space group Aea2."]}, "run_times": {"this_property": ["r²SCAN+U single point with band energies, 7 runs (24 atoms, 162 k-points, spin-polarised): from 62 s (bands at 1 k-point) to 4.5 min (bands at 294 k-points) on 16 vCPUs, summing to 19 min.", "BoltzTraP2, band interpolation and Boltzmann transport (24 atoms, 8 bands, 850 irreducible k-points): 25 s on 4 vCPUs (Intel Xeon).", "Together these used 5.2 vCPU-hours."]}}